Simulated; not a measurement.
{"formula": "SrAg2MgF6", "space_group": "P2_1/c", "property": "Seebeck coefficient against doping and temperature", "of": {"carriers": "electrons"}, "method": {"name": "Boltzmann equation at a constant relaxation time, on HSE06's bands with spin–orbit coupling, as our own script fitted them to its levels and r²SCAN's", "program": "The DFT code and BoltzTraP2 26.3.1", "known_error": "In our only tests with gaps over 1 eV in r²SCAN, on three oxides and TiCoSb, whose gaps reach 2.2 eV, it fell short of all 14 measured coefficients, typically by a third. Our checks add no k-points between the lines that a note describes, so a value can occasionally be off by several times what they show, above all where many bands cross near an edge, as in a supercell."}, "notes": ["Each mass is that of one parabolic band with as many electrons and the same conductivity or Seebeck coefficient.", "The values without an axis are for grains of all orientations side by side. In so low a symmetry the axes are the conductivity's principal ones, which are found anew at each doping and temperature.", "While one sign of carrier conducts, the coefficient depends on how the relaxation time changes with energy, and not on its length. The second set of values has scattering in proportion to the density of states, which in doped crystals missed measurements by more, nearly always falling short, and sometimes had the wrong sign.", "The highest power factor is sought among the dopings of 10¹⁷ to 10²¹ per cm³ that give the coefficient the carriers' own sign, and leave the Fermi level within 0.5 eV of the gap.", "Doping only moves the Fermi level in the static crystal's bands, which is crude at 10²¹ per cm³. Phonon drag and polarons are left out, and whether the crystal can be so doped or so heated isn't calculated.", "The remaining notes are on the crystal's structure and ground state.", "r²SCAN puts Cu's and Ag's filled d levels too high, so such a compound's gap is typically 1 to 2 eV too narrow, and can close."], "caution": "Some of these results are doubtful; see the notes after them.", "structure": {"cell": {"a": 5.778, "b": 5.971, "c": 10.028, "beta": 124.09}, "sites": [["Ag", "4e", 0.2703, 0.0556, 0.7509], ["Sr", "2a", 0, 0, 0], ["Mg", "2d", 0.5, 0, 0.5], ["F", "4e", 0.1578, 0.0559, 0.2779], ["F", "4e", 0.2839, 0.6774, 0.0599], ["F", "4e", 0.4027, 0.2238, 0.0712]], "relaxed_in": "r²SCAN", "starting_structure": "a calculated one from the Alexandria database"}, "values": {"net_doping_per_cm3": [1e+18, 1e+19, 1e+20, 1e+21], "seebeck_coefficient_microvolt_per_K": {"300 K": [-410, -218, -71, null], "600 K": [-499, -303, -128, null], "900 K": [-552, -355, -170, null]}, "seebeck_coefficient_with_scattering_by_density_of_states_microvolt_per_K": {"300 K": [-366, -178, -47, null], "600 K": [-454, -259, -93, null], "900 K": [-505, -309, -130, null]}, "seebeck_coefficient_by_axis_microvolt_per_K": {"best conducting": {"300 K": [-409, -218, -71, null], "600 K": [-499, -303, -128, null], "900 K": [-552, -355, -170, null]}, "second": {"300 K": [-410, -218, -71, null], "600 K": [-499, -303, -128, null], "900 K": [-552, -355, -170, null]}, "third": {"300 K": [-410, -218, -71, null], "600 K": [-499, -303, -128, null], "900 K": [-552, -355, -170, null]}}, "conductivity_over_relaxation_time_1e18_per_ohm_m_s": {"300 K": [0.054, 0.54, 5.2, null], "600 K": [0.053, 0.53, 5.2, null], "900 K": [0.052, 0.52, 5.1, null]}, "conductivity_over_relaxation_time_by_axis_1e18_per_ohm_m_s": {"best conducting": {"300 K": [0.055, 0.54, 5.3, null], "600 K": [0.054, 0.53, 5.3, null], "900 K": [0.053, 0.53, 5.2, null]}, "second": {"300 K": [0.054, 0.54, 5.3, null], "600 K": [0.054, 0.53, 5.2, null], "900 K": [0.053, 0.53, 5.2, null]}, "third": {"300 K": [0.052, 0.52, 5.1, null], "600 K": [0.051, 0.51, 5.0, null], "900 K": [0.05, 0.5, 4.9, null]}}, "fermi_level_above_the_conduction_band_bottom_eV": {"300 K": [-0.06, 0.01, 0.14, null], "600 K": [-0.17, -0.05, 0.13, null], "900 K": [-0.3, -0.12, 0.1, null]}, "conductivity_mass_in_electron_masses": {"300 K": [0.53, 0.53, 0.54, null], "600 K": [0.53, 0.54, 0.55, null], "900 K": [0.54, 0.54, 0.55, null]}, "seebeck_mass_in_electron_masses": {"300 K": [0.52, 0.52, 0.52, null], "600 K": [0.52, 0.52, 0.53, null], "900 K": [0.53, 0.53, 0.53, null]}, "highest_power_factor_over_relaxation_time_1e10_W_per_m_K2_s": {"300 K": 3.0, "600 K": 8.4, "900 K": 15}, "doping_at_that_power_factor_per_cm3": {"300 K": 3e+19, "600 K": 9e+19, "900 K": 2e+20}, "seebeck_coefficient_at_that_power_factor_microvolt_per_K": {"300 K": -131, "600 K": -133, "900 K": -133}, "gap_of_these_bands_eV": 4.09}, "ground_state": {"method": "r²SCAN", "program": "dft", "energy_above_hull_meV_per_atom": 65, "magnetic_order": "none"}, "notes_on_the_results": {"notes": ["The bands are r²SCAN's, corrected by a fit to HSE06's own levels at 38 k-points. Near the edges the fit misses a point that is left out of it by about 2 meV, on average.", "The bands have a gap of 4.09 eV, against a gap of 2.61 eV in r²SCAN with spin–orbit coupling.", "Within 0.3 eV of their bottom, the conduction bands have minima at Γ (one valley).", "The sums count the calculated bands' states within 1.2 eV of the band edges, with BoltzTraP2's limit on the Fermi function's argument (fd._FD_XMAX) set to 60. For the second set, our script finds the mean squared velocity at each energy in bins of 0.005 meV, on up to eight randomly shifted k-meshes.", "BoltzTraP2 interpolated the bands from 844 k-points that symmetry leaves distinct, and misses further points near the edges by about 1 meV. The crystal's lattice planes lie up to 8.3 Å apart, so each k-point near a band edge was put on a line of 16 across the zone, at right angles to those planes. As a check, the sums were repeated with lines of half as many, and with a Fourier series that is smoother from one line to the next, each time with other random shifts. That changes the given tables of Seebeck coefficients and conductivities by 5% or less, with a coefficient's size taken as at least 86 μV/K and at most 500.", "A null Seebeck coefficient at one doping is where the Fermi level would lie over 0.5 eV beyond the gap, which wasn't calculated."]}, "run_times": {"this_property": ["r²SCAN+SOC single point with band energies, 5 runs (20 atoms, 36 k-points): from 27 s (bands at 8 k-points) to 53 s (bands at 41 k-points) on 16 vCPUs (Intel Xeon), summing to 3.4 min.", "Gaussian-process model of a hybrid's correction to the bands, 3 runs: 2 to 3 s each on 4 vCPUs (Intel Xeon), summing to 8 s.", "HSE06+SOC single point with band energies, 4 runs (20 atoms, 18 k-points, light settings): from 1.8 min (bands at 6 k-points) to 2.8 min (bands at 9 k-points) on 32 vCPUs (Intel Xeon), summing to 8.7 min.", "r²SCAN+SOC single point with band energies, 9 runs (20 atoms, 36 k-points): from 64 s to 3.1 min (both of those: bands at 80 k-points) on 16 vCPUs (Intel Xeon), summing to 18 min.", "BoltzTraP2, band interpolation and Boltzmann transport, 3 runs (20 atoms, 21 bands): from 22 s (425 irreducible k-points) to 25 s (844 irreducible k-points) on 4 vCPUs (Intel Xeon), summing to 72 s.", "BoltzTraP2, band interpolation and search for valleys (20 atoms, 21 bands, 129 irreducible k-points): 3 s on 4 vCPUs (Intel Xeon).", "Together these used 10 vCPU-hours."]}}